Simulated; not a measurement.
{"formula": "Pd3Ag2Ga8", "space_group": "P2/m", "property": "orbital make-up of the electronic states", "method": {"name": "r²SCAN, with Löwdin's projections of the states", "program": "our DFT code", "known_error": "In our tests on 61 crystals, our DFT code and VASP agreed within 0.05 eV on a centre and 1 point on a share nine times in ten, but another choice of orbitals often changes a share by 10 to 60% of itself, and typically moves a centre by 0.1 eV, or by 0.3 for an early metal's d and 0.7 for a metal's p."}, "notes": ["Our DFT code projects the states on free atoms' orbitals, made orthogonal by Löwdin's method, and our own script averages over energy, so counts and shares are approximate.", "A shell's centre is the mean energy of the middle 80% of its filled states, over all its element's atoms, and its marks are the means around their 10% and 90% points. Its count includes its share of the bonds, so a formally empty shell has one too.", "Energies are from the Fermi level, and states are counted down to −12 eV, or −17 for Ga 4s and Ga 4p. A shell may have gaps between its marks, so its centre is a mean and needn't be a level. Weight in a distant band can pull a mark far out, and the centre too.", "Densities of states are of both spins, and are converged to about 5%, except beside narrow peaks and in dips. Those at the Fermi level are averaged over about 0.1 eV, so beside a steep edge they take in its tail.", "The rest of the states lies in shells that aren't named, such as most elements' outer s, or in no orbital, as between the atoms. Most metals' empty p shells aren't projected on, so their neighbours' counts and shares take in part of that weight."], "structure": {"cell": {"a": 7.447, "b": 4.259, "c": 7.626, "beta": 112.14}, "sites": [["Pd", "1a", 0, 0, 0], ["Pd", "2n", 0.2774, 0.5, 0.2207], ["Ag", "2m", 0.1887, 0, 0.6997], ["Ga", "2m", 0.1976, 0, 0.3657], ["Ga", "2m", 0.4072, 0, 0.1123], ["Ga", "2n", 0.1109, 0.5, 0.8577], ["Ga", "2n", 0.3588, 0.5, 0.6026]], "relaxed_in": "r²SCAN", "starting_structure": "a calculated one from the Alexandria database"}, "values": {"filled_shells": {"Pd 4d": {"electrons_per_atom": 9.3, "centre_eV": -3.89, "lower_mark_eV": -5.8, "upper_mark_eV": -2.3}, "Ag 4d": {"electrons_per_atom": 9.7, "centre_eV": -5.68, "lower_mark_eV": -6.8, "upper_mark_eV": -4.4}, "Ga 4s": {"electrons_per_atom": 1.2, "centre_eV": -6.51, "lower_mark_eV": -9.5, "upper_mark_eV": -1.4}, "Ga 4p": {"electrons_per_atom": 2.0, "centre_eV": -3.79, "lower_mark_eV": -8.2, "upper_mark_eV": -0.7}}, "states_at_the_fermi_level_per_eV_per_atom": 0.3, "mean_states_per_eV_per_atom_in_ranges_from_the_fermi_level": {"−1.5 to 0 eV": 0.34, "−0.3 to 0 eV": 0.31, "0 to 0.3 eV": 0.3, "0 to 1.5 eV": 0.3}, "shares_at_the_fermi_level_percent": {"Ga 4p": 56, "Ga 4s": 18, "Pd 4d": 17, "Ag 4d": 3, "the rest": 6}, "states_at_the_fermi_level_per_eV_per_atom_of_its_element": {"Pd 4d": 0.21, "Ag 4d": 0.061, "Ga 4s": 0.089, "Ga 4p": 0.27}}, "ground_state": {"method": "r²SCAN", "program": "our DFT code", "energy_above_hull_meV_per_atom": 80, "magnetic_order": "none"}, "notes_on_the_results": {"notes": ["Within 1.5 eV of the Fermi level the density of states, per eV and atom and averaged over about 0.1 eV, is highest (0.38) at −0.80 eV. Within 1.5 eV of the Fermi level it is lowest (0.28) at +0.75 eV."]}, "run_times": {"this_property": ["Our DFT code, r²SCAN single point with density of states (13 atoms, 200 k-points, 1,600-point k-mesh for the density of states): 1.7 min on 16 vCPUs (Intel Xeon)."]}}